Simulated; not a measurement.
{"material": "amorphous SiO₂/largely crystalline HfO₂ with an oxide layer of V", "family": "dipole layers between amorphous silica and largely crystalline hafnia", "design": {"dopant": "V", "codopant": null, "share": 50}, "added_cations_1e14_per_cm2": {"V": 7.26}, "method": "Learned potentials made this structure. NEP89 quenched the two films, and PET-MAD relaxed them, and then, with every mass set to 25 u, melted the middle of the stack at 5000 K, held it at 3200 K for 4.5 ps, cooled it to 1400 K in 9 ps and then to 100 K, and relaxed it. r²SCAN at 500 eV (PAW, Γ point, dipole correction) then relaxed it for up to 12 steps, towards 0.12 eV/Å. Atoms tagged 0 stayed where the potentials put them, and those tagged 2 moved as one body. The undoped stacks' and crystalline oxides' values were calculated beforehand in the DFT code, with the same PAW files. A threshold shift is the vacuum step of a blank, which is the same stack with a layer of HfO₂, less this stack's.", "check_against_measurements": "This method missed its check: for six elements, differences between mean shifts were 0.32 V off, where 0.25 was allowed and predicting no change gives 0.44. That supports a large change's direction, and not its size. The other quantities are unchecked. No measured shift was compared for V.", "limits": "There is no silicon channel, gate metal or fixed charge, and the layer was put at the interface by hand. The potentials have no explicit long-range electrostatics. PET-MAD's energies favour large dipoles more than r²SCAN's do, so it probably exaggerates differences between layers. The slab's free faces can set its gap. The melt's height is fixed by an assumed volume for each oxide, which the added thickness mostly repeats.", "note": "This is one small glass. Its step scatters from glass to glass by 0.6 to 1.2 V, depending on the layer, so only the mean of many is a prediction. A state's shares are as the DFT code divides it among the atoms, and another division would give other shares.", "zero_of_the_shifts": "The blank only adds HfO₂ to HfO₂, which should shift nothing, yet its vacuum step lies 0.26 ± 0.05 V from that of the stack with no layer, for an unknown cause. So the zero of these shifts is unsure by about that much, and those from the blank were mostly more negative than the measured ones.", "threshold_shift_of_all_cells_V": {"mean": -0.254, "standard_error": 0.067, "cells": 125, "mean_from_the_stack_with_no_layer": 0.003}, "r2SCAN": {"vacuum_step_hafnia_less_silica_eV": -1.121, "slab_gap_eV": 1.442, "highest_filled_state_shares": {"O": 0.94, "Si": 0.0, "Hf": 0.06, "V": 0.0}, "lowest_empty_state_shares": {"O": 0.26, "Si": 0.0, "Hf": 0.03, "V": 0.71}, "threshold_shift_V": -0.404, "largest_force_left_eV_per_angstrom": 0.092, "dopants": {"V": {"effective_coordination_number": 4.04, "oxygen_bond_angstrom": 1.739, "share_of_its_oxygens_on_Si": 0.19, "share_of_its_oxygens_on_Hf": 0.69}}, "Si_O_Si_bridges": 44, "oxygens_on_one_Si": 8, "O_O_bonds": 0}, "structure_from_the_learned_potentials": {"cell_angstrom": [10.5, 10.5, 30.0], "elements": "O Si Si O O O Si O O O O Si O Si Si O Si Si O O O Si Si O O O O O O O O O Si O O O Si Si O O O Si O O O O Si O Si O Si O O O O Si O O Si Si O O Si Si O O Si O Si O O O Hf O O Hf O O Hf O O O Hf Hf Hf O O Hf O O Hf O O Hf O O O Hf O O O O O O Hf Hf O O O O O O O O O O O Hf Hf O O O O O O Hf Hf O O Hf O O Hf Hf Hf O O O O Hf O Hf Hf Hf O O O O O O V O O V V O O V O V O O V V O O O O O O O V", "tags": "1101111001111010111110111011011110010100000000110000011001111100100100001221221122211221221112221111111221112112122212211121221222112222211112211111111111111111111111111111", "positions_angstrom": [[1.4, 2.46, 9.58], [1.78, 7.968, 9.346], [0.545, 3.571, 8.835], [7.582, 3.938, 15.722], [0.109, 4.699, 9.96], [7.626, 2.573, 12.075], [4.548, 2.736, 13.073], [4.433, 6.752, 5.248], [5.133, 9.379, 5.744], [8.741, 9.326, 10.441], [4.862, 5.518, 9.473], [8.379, 6.44, 12.812], [7.435, 10.372, 12.434], [8.955, 9.348, 6.884], [3.182, 10.174, 10.97], [5.259, 4.156, 5.304], [10.136, 6.171, 10.476], [7.451, 9.111, 11.403], [2.128, 9.041, 14.799], [4.432, 0.514, 10.293], [7.43, 5.175, 12.513], [8.358, 6.497, 8.138], [3.432, 9.631, 14.052], [5.27, 3.827, 12.126], [9.142, 3.209, 20.226], [4.256, 7.725, 7.685], [8.768, 6.503, 9.676], [9.784, 6.164, 12.048], [6.817, 6.023, 8.062], [3.103, 2.315, 12.477], [3.699, 0.62, 14.577], [5.574, 1.507, 13.2], [5.795, 0.039, 9.496], [9.848, 2.943, 7.86], [9.446, 10.3, 8.098], [3.484, 9.64, 12.445], [4.066, 5.213, 5.682], [0.724, 1.601, 10.78], [5.896, 3.523, 7.714], [5.955, 1.586, 5.788], [10.474, 4.151, 5.571], [6.244, 3.152, 6.168], [1.408, 8.662, 7.921], [2.59, 8.597, 5.681], [10.284, 9.016, 5.959], [8.441, 7.936, 7.458], [6.835, 3.942, 11.665], [9.759, 1.21, 10.276], [6.064, 0.06, 6.402], [7.864, 3.404, 5.982], [1.165, 8.214, 6.388], [2.559, 4.74, 5.234], [1.379, 4.453, 7.737], [7.268, 0.803, 9.522], [1.739, 0.405, 11.041], [1.242, 4.994, 6.186], [0.971, 6.608, 6.217], [2.47, 6.52, 9.176], [7.175, 1.338, 13.038], [8.793, 0.178, 9.539], [6.171, 9.161, 10.353], [6.948, 4.134, 10.055], [9.262, 3.897, 6.646], [3.867, 6.323, 8.475], [2.883, 8.896, 10.039], [5.434, 0.229, 7.902], [4.122, 8.143, 6.087], [0.532, 7.508, 10.249], [6.134, 4.733, 8.775], [9.126, 5.378, 7.288], [7.634, 10.082, 6.245], [3.843, 5.244, 7.281], [3.656, 7.497, 19.13], [5.604, 7.625, 22.949], [5.602, 10.348, 22.756], [4.117, 1.664, 16.157], [9.103, 7.624, 22.948], [7.355, 5.138, 24.71], [1.004, 4.552, 17.782], [0.442, 6.021, 21.169], [9.106, 10.348, 22.756], [0.353, 2.698, 24.76], [9.103, 3.845, 24.337], [7.472, 2.047, 19.339], [9.25, 5.255, 20.508], [3.852, 5.139, 24.711], [9.101, 2.374, 22.948], [8.89, 9.922, 20.762], [3.852, 7.947, 24.763], [7.353, 2.697, 24.766], [6.334, 4.963, 17.295], [1.16, 3.577, 19.781], [0.226, 9.19, 20.774], [9.105, 9.094, 24.339], [0.354, 7.947, 24.762], [0.354, 10.389, 24.713], [6.05, 8.13, 16.532], [2.384, 4.872, 20.709], [9.959, 5.402, 18.673], [3.696, 8.814, 20.734], [7.34, 1.108, 21.131], [6.716, 3.935, 19.168], [5.88, 0.494, 16.371], [0.352, 5.139, 24.711], [2.104, 3.844, 24.337], [1.572, 8.873, 16.709], [4.049, 3.809, 20.62], [2.332, 5.789, 18.901], [7.353, 10.387, 24.713], [3.806, 0.8, 21.101], [5.997, 0.704, 18.966], [9.105, 5.098, 22.753], [2.568, 2.722, 17.01], [2.104, 10.347, 22.756], [5.604, 5.099, 22.754], [5.604, 2.374, 22.95], [3.485, 7.743, 16.871], [5.604, 3.845, 24.338], [7.353, 6.51, 23.237], [1.885, 4.44, 13.795], [5.238, 6.013, 18.703], [0.48, 1.322, 21.167], [2.104, 2.373, 22.948], [7.423, 5.977, 21.019], [3.854, 2.698, 24.763], [3.853, 1.258, 23.239], [5.412, 10.057, 20.626], [7.354, 7.946, 24.765], [2.102, 5.098, 22.754], [2.104, 9.094, 24.338], [7.207, 8.988, 20.771], [3.906, 6.346, 20.997], [0.352, 6.509, 23.236], [5.604, 9.095, 24.339], [0.352, 1.259, 23.238], [2.103, 7.625, 22.946], [3.853, 10.388, 24.714], [5.193, 8.885, 18.793], [3.45, 6.456, 14.194], [2.063, 10.017, 20.588], [7.927, 6.188, 17.029], [7.352, 1.259, 23.239], [3.853, 6.51, 23.237], [5.561, 5.084, 20.527], [1.55, 0.941, 19.106], [9.232, 0.877, 19.334], [4.706, 8.658, 14.458], [2.321, 5.303, 16.283], [1.303, 1.935, 14.659], [8.72, 6.624, 14.391], [1.62, 2.795, 13.351], [0.421, 2.488, 12.11], [4.194, 3.33, 14.584], [0.039, 2.139, 19.733], [1.465, 1.272, 17.398], [2.919, 0.231, 17.038], [10.239, 4.964, 16.089], [6.264, 9.779, 17.616], [8.121, 1.969, 17.355], [9.341, 6.363, 16.042], [0.44, 0.054, 16.761], [7.786, 1.493, 14.536], [4.75, 7.482, 15.745], [7.233, 2.349, 16.01], [2.076, 8.746, 18.744], [5.65, 2.972, 16.815], [7.596, 7.757, 12.256], [10.467, 7.608, 16.491], [0.192, 2.583, 17.814], [5.073, 5.67, 15.853], [7.817, 9.568, 17.848], [3.214, 5.031, 14.914]]}, "structure_after_r2SCAN": {"cell_angstrom": [10.5, 10.5, 30.0], "elements": "O Si Si O O O Si O O O O Si O Si Si O Si Si O O O Si Si O O O O O O O O O Si O O O Si Si O O O Si O O O O Si O Si O Si O O O O Si O O Si Si O O Si Si O O Si O Si O O O Hf O O Hf O O Hf O O O Hf Hf Hf O O Hf O O Hf O O Hf O O O Hf O O O O O O Hf Hf O O O O O O O O O O O Hf Hf O O O O O O Hf Hf O O Hf O O Hf Hf Hf O O O O Hf O Hf Hf Hf O O O O O O V O O V V O O V O V O O V V O O O O O O O V", "tags": "1101111001111010111110111011011110010100000000110000011001111100100100001221221122211221221112221111111221112112122212211121221222112222211112211111111111111111111111111111", "positions_angstrom": [[1.401, 2.459, 9.578], [1.784, 7.972, 9.342], [0.545, 3.571, 8.835], [7.717, 3.895, 15.7], [0.114, 4.699, 9.956], [7.658, 2.576, 12.048], [4.584, 2.75, 13.04], [4.433, 6.752, 5.248], [5.133, 9.379, 5.744], [8.752, 9.314, 10.429], [4.863, 5.516, 9.472], [8.427, 6.431, 12.821], [7.439, 10.366, 12.406], [8.955, 9.348, 6.884], [3.195, 10.175, 10.964], [5.259, 4.156, 5.304], [10.145, 6.173, 10.463], [7.468, 9.09, 11.393], [2.246, 9.01, 14.82], [4.451, 0.51, 10.293], [7.458, 5.173, 12.532], [8.358, 6.497, 8.138], [3.517, 9.624, 14.035], [5.306, 3.826, 12.079], [9.376, 3.126, 20.236], [4.256, 7.725, 7.685], [8.773, 6.505, 9.675], [9.813, 6.152, 12.038], [6.817, 6.023, 8.062], [3.128, 2.349, 12.463], [3.747, 0.626, 14.551], [5.605, 1.519, 13.17], [5.806, 0.026, 9.492], [9.848, 2.943, 7.86], [9.446, 10.3, 8.098], [3.516, 9.626, 12.428], [4.066, 5.213, 5.682], [0.735, 1.602, 10.783], [5.896, 3.523, 7.714], [5.955, 1.586, 5.788], [10.474, 4.151, 5.571], [6.244, 3.152, 6.168], [1.408, 8.662, 7.921], [2.59, 8.597, 5.681], [10.284, 9.016, 5.959], [8.441, 7.936, 7.458], [6.879, 3.955, 11.649], [9.772, 1.191, 10.291], [6.064, 0.06, 6.402], [7.864, 3.404, 5.982], [1.165, 8.214, 6.388], [2.559, 4.74, 5.234], [1.379, 4.453, 7.737], [7.277, 0.79, 9.517], [1.76, 0.419, 11.06], [1.242, 4.994, 6.186], [0.971, 6.608, 6.217], [2.473, 6.524, 9.175], [7.203, 1.336, 13.001], [8.802, 0.17, 9.541], [6.186, 9.142, 10.341], [6.98, 4.153, 10.043], [9.262, 3.897, 6.646], [3.867, 6.323, 8.475], [2.883, 8.909, 10.027], [5.434, 0.229, 7.902], [4.122, 8.143, 6.087], [0.536, 7.513, 10.241], [6.134, 4.733, 8.775], [9.126, 5.378, 7.288], [7.634, 10.082, 6.245], [3.843, 5.244, 7.281], [3.902, 7.42, 19.114], [5.897, 7.483, 22.955], [5.896, 10.206, 22.761], [4.217, 1.675, 16.11], [9.396, 7.482, 22.953], [7.648, 4.996, 24.716], [1.232, 4.484, 17.757], [0.729, 5.905, 21.172], [9.399, 10.206, 22.762], [0.646, 2.556, 24.766], [9.396, 3.704, 24.343], [7.725, 1.971, 19.328], [9.524, 5.167, 20.519], [4.145, 4.997, 24.716], [9.394, 2.232, 22.953], [9.181, 9.856, 20.754], [4.146, 7.805, 24.768], [7.646, 2.555, 24.771], [6.502, 4.92, 17.264], [1.418, 3.47, 19.788], [0.507, 9.103, 20.768], [9.398, 8.953, 24.345], [0.647, 7.805, 24.768], [0.647, 10.247, 24.718], [6.241, 8.146, 16.452], [2.655, 4.777, 20.702], [10.21, 5.312, 18.681], [3.968, 8.712, 20.72], [7.616, 1.012, 21.124], [6.95, 3.862, 19.129], [5.983, 0.5, 16.338], [0.645, 4.997, 24.716], [2.397, 3.703, 24.342], [1.735, 8.809, 16.722], [4.323, 3.726, 20.589], [2.582, 5.697, 18.887], [7.646, 10.246, 24.718], [4.09, 0.684, 21.095], [6.235, 0.645, 18.956], [9.398, 4.956, 22.758], [2.672, 2.712, 16.989], [2.397, 10.206, 22.761], [5.897, 4.957, 22.76], [5.897, 2.232, 22.956], [3.695, 7.734, 16.845], [5.897, 3.703, 24.343], [7.646, 6.368, 23.242], [1.963, 4.49, 13.779], [5.465, 5.958, 18.699], [0.714, 1.217, 21.171], [2.397, 2.231, 22.953], [7.695, 5.873, 21.033], [4.146, 2.556, 24.769], [4.146, 1.116, 23.244], [5.699, 9.954, 20.61], [7.647, 7.805, 24.77], [2.396, 4.957, 22.76], [2.397, 8.953, 24.344], [7.51, 8.904, 20.723], [4.171, 6.249, 20.996], [0.646, 6.367, 23.242], [5.897, 8.953, 24.345], [0.645, 1.117, 23.243], [2.396, 7.483, 22.952], [4.146, 10.247, 24.719], [5.446, 8.822, 18.755], [3.616, 6.472, 14.156], [2.335, 9.925, 20.582], [8.118, 6.127, 17.043], [7.646, 1.117, 23.244], [4.146, 6.368, 23.242], [5.826, 5.001, 20.518], [1.75, 0.862, 19.1], [9.479, 0.806, 19.302], [4.816, 8.684, 14.421], [2.465, 5.362, 16.261], [1.362, 1.984, 14.649], [8.814, 6.59, 14.397], [1.649, 2.843, 13.335], [0.444, 2.505, 12.107], [4.269, 3.352, 14.552], [0.276, 2.068, 19.745], [1.604, 1.214, 17.408], [3.078, 0.22, 17.023], [10.401, 4.912, 16.08], [6.446, 9.776, 17.562], [8.252, 1.924, 17.322], [9.503, 6.307, 16.024], [0.594, -0.014, 16.79], [7.844, 1.474, 14.488], [4.934, 7.484, 15.691], [7.341, 2.307, 15.989], [2.322, 8.685, 18.737], [5.758, 2.967, 16.773], [7.641, 7.749, 12.263], [10.632, 7.543, 16.502], [0.346, 2.523, 17.834], [5.24, 5.679, 15.831], [8.007, 9.576, 17.713], [3.318, 5.059, 14.867]]}, "run_times": ["melt and quench of 2 cells with the learned potential PET-MAD, 64 runs (172 atoms): 2,081 to 5,936 s each on 4 vCPUs (AMD EPYC, Intel Xeon).", "r²SCAN relaxation, 128 runs (172 atoms): 104 to 733 s each on 16 vCPUs (AMD EPYC, Intel Xeon).", "HSE06 single point, 4 runs (172 atoms): 557 to 805 s each on 16 vCPUs (AMD EPYC)."]}